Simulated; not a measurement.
{"formula": "HfTiPd14", "space_group": "P4/mmm", "property": "electric field gradients and quadrupole couplings", "method": {"name": "r²SCAN", "program": "our DFT code", "known_error": "In our tests on 74 crystals, 83 quadrupole couplings of various elements lay typically 10% from the measured ones, and within 25% four times in five, though small ones can be far off."}, "notes": ["The gradients are for atoms at rest. Vzz is the tensor's principal value of largest size. A coupling is the size of eQVzz/h, for the isotope's tabulated quadrupole moment Q (Stone, IAEA, INDC(NDS)-0833, 2021). A site's number counts its element's sites in the structure's order.", "Spin–orbit coupling is left out, which can move the gradients at and beside Hf. In our tests it moved some heavy elements' by next to nothing, and Bi's in Bi₂Se₃ by over half."], "caution": "Some of these results are doubtful; see the notes after them.", "structure": {"cell": {"a": 5.563, "c": 7.835}, "sites": [["Hf", "1a", 0, 0, 0], ["Ti", "1c", 0.5, 0.5, 0], ["Pd", "1b", 0, 0, 0.5], ["Pd", "1d", 0.5, 0.5, 0.5], ["Pd", "2e", 0, 0.5, 0.5], ["Pd", "2f", 0, 0.5, 0], ["Pd", "8r", 0.2523, 0.2523, 0.2449]], "relaxed_in": "r²SCAN", "starting_structure": "a calculated one from the Alexandria database"}, "values": {"sites": {"Hf": {"Vzz_1e21_V_per_m2": -2.92, "asymmetry": 0.0, "isotope": "177Hf", "quadrupole_coupling_size_MHz": 238, "highest_NQR_line_MHz": 51.0}, "Ti": {"Vzz_1e21_V_per_m2": -1.39, "asymmetry": 0.0, "Vzz_axis": "along c", "isotope": "49Ti", "quadrupole_coupling_size_MHz": 8.29, "highest_NQR_line_MHz": 1.78}, "Pd1": {"Vzz_1e21_V_per_m2": -4.08, "asymmetry": 0.0, "isotope": "105Pd", "quadrupole_coupling_size_MHz": 65.2, "highest_NQR_line_MHz": 19.6}, "Pd2": {"Vzz_1e21_V_per_m2": -4.23, "asymmetry": 0.0, "isotope": "105Pd", "quadrupole_coupling_size_MHz": 67.6, "highest_NQR_line_MHz": 20.3}, "Pd3": {"Vzz_1e21_V_per_m2": -0.76, "asymmetry": 0.79, "isotope": "105Pd", "quadrupole_coupling_size_MHz": 12.2, "highest_NQR_line_MHz": 3.33}, "Pd4": {"Vzz_1e21_V_per_m2": -8.76, "asymmetry": 0.23, "isotope": "105Pd", "quadrupole_coupling_size_MHz": 140, "highest_NQR_line_MHz": 41.5}, "Pd5": {"Vzz_1e21_V_per_m2": -4.8, "asymmetry": 0.48, "isotope": "105Pd", "quadrupole_coupling_size_MHz": 76.6, "highest_NQR_line_MHz": 22.0}}}, "ground_state": {"method": "r²SCAN", "program": "our DFT code", "energy_above_hull_meV_per_atom": 33, "magnetic_order": "none"}, "notes_on_the_results": {"notes": ["The gradient at Pd1, Pd2, Pd3, Pd4 and Pd5 is what is left of large parts that cancel. In our repeats of gradients over 0.3 × 10²¹ V/m² that passed our other checks, our DFT code's and VASP's sizes differed by over a quarter at 3 of 36 sites of Pd and 12 of 55 of Pt.", "At Hf, Pd1, Pd2, Pd3, Pd4 and Pd5, a coarser mesh of k-points may change the gradient by up to a quarter, or by 0.04 × 10²¹ V/m² where it is small."]}, "run_times": {"this_property": ["Our DFT code, r²SCAN single point with electric field gradients (16 atoms, 768 k-points): 31 s on 16 vCPUs (Intel Xeon).", "Our DFT code, r²SCAN single point with electric field gradients (16 atoms, 392 k-points): 40 s on 4 vCPUs (AMD EPYC).", "Together these used 11 vCPU-minutes."]}}